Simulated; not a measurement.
{"formula": "Rh3Ir2Zn", "space_group": "P4/mmm", "property": "optical response and colour of a metal", "method": {"name": "r²SCAN", "program": "dft", "known_error": "In our tests on 21 metals, its reflectance near 633 nm missed the measured one by 4 percentage points in the median, but by 19 to 28 in copper, TiN and AuAl₂, and in an earlier test by 38 in VN."}, "notes": ["The spectrum is that of independent particles, without local fields or spin–orbit coupling. The free electrons' damping isn't calculated, but taken as 0.1 eV. The transitions between bands are smeared by 0.1 eV, and their lifetimes, which would smooth peaks and dips, are left out.", "A reflectance is a flat surface's at normal incidence, and the colour is that of its mirror reflection in daylight. They and ε are means over polarisations. The film is free-standing and has that mean ε, and the sunlight is AM1.5G. The sphere is far smaller than the wavelength, and a value for a range is a mean over photon energy. The dip is the lowest clear local minimum from 390 to 750 nm, and its place is only rough.", "The lowest plasmon is taken as the first energy at which ε₁ rises through zero with an ε₂ under 2, or under 5 if that zero is sharp."], "values": {"unscreened_plasma_energy_of_free_electrons_eV": 6.67, "least_unscreened_plasma_energy_over_polarisations_eV": 5.44, "polarisation_of_plasmon_and_onset": "across c", "lowest_plasmon_eV": null, "interband_onset_eV": null, "reflectance_percent": {"450 nm": 72, "550 nm": 77, "633 nm": 75, "650 nm": 74}, "permittivity_at_633_nm": {"ε1": -22, "ε2": 42}, "dip_in_reflectance": {"wavelength_nm": 670, "reflectance_percent": 73}, "interband_ε2": {"0.5 eV": 176, "0.75 eV": 97, "1 eV": 68, "1.25 eV": 52, "1.5 eV": 45, "2 eV": 40, "3 eV": 16, "5 eV": 5.5}, "plasmonic_quality_−ε1/ε2_at_633_nm": 0.53, "colour_CIELAB": {"L*": 90, "a*": -2, "b*": 3, "C*": 4}, "sunlight_absorbed_by_an_opaque_piece_percent": 23, "daylight_through_a_10_nm_film_percent": 10, "width_of_hyperbolic_range_eV": 0.0, "absorption_of_a_small_sphere_in_water_um2_per_um3": {"400 to 700 nm": 8.2, "700 to 1350 nm": 2.2}, "mean_interband_ε2_from_800_to_2500_nm": 79}, "structure": {"cell": {"a": 2.713, "c": 11.248}, "sites": [["Rh", "1a", 0, 0, 0], ["Rh", "2g", 0, 0, 0.3353], ["Ir", "2h", 0.5, 0.5, 0.1706], ["Zn", "1d", 0.5, 0.5, 0.5]], "relaxed_in": "r²SCAN", "starting_structure": "a calculated one from the Alexandria database"}, "ground_state": {"method": "r²SCAN", "program": "dft", "energy_above_hull_meV_per_atom": 42, "magnetic_order": "none"}, "notes_on_the_results": {"notes": ["The free electrons' plasma energy is 6.67 eV (7.2 across c and 5.4 along c). The plasmon is given for light polarised across c, where the crystal conducts best. That polarisation's ε₁ first rises through zero at 10.18 eV, but with an ε₂ of 2.8 that is too damped to count as a plasmon. With such a loss a zero counts only if its width is under a fifth of its energy, and this one's width is 4.81 eV. That polarisation has no plasmon up to 24 eV.", "For light polarised across c, the ε₂ of the transitions between bands is already over 1 at 0.3 eV, the lowest energy that is looked at, so no onset is given.", "At 633 nm, depending on the polarisation, it reflects 76% across c and 71% along c, a contrast of 6 points by the unrounded values.", "The absorption of a small sphere of it in water has no strong, clear peak between 0.5 and 5 eV, but rises to 88 μm² per μm³ by 5 eV. The sphere's plasmon needs ε₁ near −3.5 and a small ε₂."]}, "run_times": {"this_property": ["r²SCAN single point with independent-particle optics (6 atoms, 726 k-points, 363-point k-mesh for the optics, 104 bands, k·p interpolation between the k-points): 67 s on 4 vCPUs (AMD EPYC)."]}}